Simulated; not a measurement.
{"formula": "Sn(SO3)2", "space_group": "P2_1/c", "property": "relaxed structure and formation energy", "method": {"name": "r²SCAN", "program": "dft", "known_error": "On oxides and halides in our tests, it missed measured formation enthalpies by 0.07 eV per atom and volumes by 1% on average. Its competing phases and elements may have used any of our builds. Put on one zero, their energies agreed within 0.13 meV per atom in nine of ten, but about one magnetic run in fifty ended in another state."}, "notes": ["A learned potential took the relaxation's first steps, and DFT finished it. No distortion of lower symmetry was looked for, except any that an order of spins or orbitals brings, so the crystal may be unstable against one.", "The values with spin–orbit coupling rest on a further run, with no atom moved. All the others leave it out.", "The hull is built from a list of measured and predicted phases of these elements, in the same method. Most of those were relaxed by a learned potential and then loosely by DFT, which in a few left the potential's cell as it was.", "A label such as O1 counts that element's sites, in the structure's order.", "The formation energy is relative to grey Sn, orthorhombic S₈ and O₂ molecules.", "Our list of phases has no other structure of this formula, so none was compared.", "The gap in r²SCAN is typically 20 to 30% too narrow, by our tests."], "values": {"formation_energy_eV_per_atom": -1.336, "energy_above_hull_meV_per_atom": 53, "cohesive_energy_eV_per_atom": 4.25, "band_gap_eV": 3.39, "gap_is_direct": false, "least_direct_gap_eV": 3.66, "density_g_per_cm3": 3.59, "volume_Å3_per_atom": 14.33, "magnetic_order": "none", "formation_energy_with_spin_orbit_eV_per_atom": -1.333, "band_gap_with_spin_orbit_eV": 3.39, "least_direct_gap_with_spin_orbit_eV": 3.66, "dimensions_of_bonding": 3, "is_polar": false, "nearest_neighbours_Å": {"S–O": 1.53, "Sn–O": 2.05}, "neighbours": {"Sn": "6 O (4 at 2.05 and 2 at 2.06 Å) [SnO₆ octahedron, angles 83 to 97°]", "S": "3 O (1 at 1.53, 1 at 1.54 and 1 at 1.56 Å)", "O1": "1 S at 1.53 Å and 1 Sn at 2.06 Å (S–O–Sn 139°)", "O2": "1 S at 1.54 Å and 1 Sn at 2.05 Å (S–O–Sn 136°)", "O3": "1 S at 1.56 Å and 1 Sn at 2.05 Å (S–O–Sn 128°)"}, "lowest_mixture_of_other_formulas": [{"formula": "Sn(SO4)2", "space_group": "Pbca", "share_of_atoms": 0.815, "formation_energy_eV_per_atom": -1.45, "structure_is_from": "the Materials Project"}, {"formula": "SnO2", "space_group": "P4_2/mnm", "share_of_atoms": 0.111, "formation_energy_eV_per_atom": -1.869, "structure_is_from": "the Materials Project"}, {"formula": "S", "share_of_atoms": 0.074}], "energy_above_that_mixture_meV_per_atom": 53}, "structure": {"cell": {"a": 4.734, "b": 8.421, "c": 7.083, "beta": 114}, "sites": [["Sn", "2a", 0, 0, 0], ["S", "4e", 0.3432, 0.1589, 0.7092], ["O", "4e", 0.0859, 0.0769, 0.7522], ["O", "4e", 0.2746, 0.1619, 0.2107], ["O", "4e", 0.3693, 0.6511, 0.581]], "relaxed_in": "r²SCAN", "before_relaxation": {"source": "a guess, made by putting other elements into another crystal's structure, and relaxing or resizing it with learned potentials", "space_group": "P2_1/c", "cell": {"a": 4.735, "b": 8.263, "c": 7.265, "beta": 114.03}, "sites": [["Sn", "2a", 0, 0, 0], ["S", "4e", 0.3473, 0.1582, 0.7171], ["O", "4e", 0.0827, 0.0826, 0.7584], ["O", "4e", 0.2849, 0.1577, 0.2114], ["O", "4e", 0.3687, 0.6536, 0.5754]]}}, "notes_on_the_results": {"notes": ["Through its 6 O, Sn shares corners with 6 S. Through its 3 O, S shares corners with 3 Sn.", "The relaxed crystal is itself among the listed phases, one built by analogy with a form of SnSe₂O₆.", "No moments survive from a start with parallel spins.", "The band gap is indirect, from Γ to a point near k = (0.29, 0, −0.61). The least direct gap lies at a point near k = (0.15, 0, −0.29). Here k is in the reciprocal axes of the conventional cell."]}, "run_times": {"relaxation_and_ground_state": ["The learned potential PET-MAD, first guess at the structure, which DFT may not use (18 atoms): 16 s on 4 vCPUs (Intel Xeon).", "r²SCAN single point, 2 runs (18 atoms): 9 s (24 k-points) and 16 s (40 k-points, spin-polarised) on 4 vCPUs (AMD EPYC).", "r²SCAN single point (18 atoms, 144 k-points): 12 s on 16 vCPUs (AMD EPYC).", "r²SCAN relaxation (18 atoms, 40 k-points, 11 steps): 14 s on 16 vCPUs (AMD EPYC).", "r²SCAN single point with band energies, 2 runs (18 atoms, 40 k-points): 7 s (bands at 38 k-points) and 11 s (bands at 109 k-points) on 16 vCPUs (AMD EPYC).", "r²SCAN single point with band energies (18 atoms, 40 k-points, bands at 22 k-points): 14 s on 4 vCPUs (AMD EPYC).", "r²SCAN+SOC single point with band energies (18 atoms, 24 k-points, bands at 16 k-points): 20 s on 16 vCPUs (AMD EPYC).", "Together these used 21 vCPU-minutes."]}}